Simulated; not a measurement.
{"formula": "MgCN2", "space_group": "R-3m", "property": "relaxed structure and formation energy", "method": {"name": "r²SCAN", "program": "dft", "known_error": "On compounds other than oxides and halides in our tests, it missed measured formation enthalpies by 0.06 eV per atom and volumes by 1.6% on average. Its competing phases and elements may have used one too. Put on one zero, their energies agreed within 0.13 meV per atom in nine of ten, but about one magnetic run in fifty ended in another state."}, "notes": ["A learned potential took the relaxation's first steps, and DFT finished it. No distortion of lower symmetry was looked for, except any that an order of spins or orbitals brings, so the crystal may be unstable against one.", "The hull is built from a list of measured and predicted phases of these elements, in the same method. Most of those were relaxed by a learned potential and then loosely by DFT, which in a few left the potential's cell as it was.", "The formation energy is relative to hcp Mg, graphite and N₂ molecules.", "The gap in r²SCAN is typically 20 to 30% too narrow, by our tests."], "values": {"formation_energy_eV_per_atom": -0.754, "energy_above_hull_meV_per_atom": 0, "cohesive_energy_eV_per_atom": 5.48, "band_gap_eV": 4.29, "gap_is_direct": false, "least_direct_gap_eV": 5.2, "density_g_per_cm3": 2.46, "volume_Å3_per_atom": 10.86, "magnetic_order": "none", "dimensions_of_bonding": 3, "is_polar": false, "nearest_neighbours_Å": {"C–N": 1.22, "Mg–N": 2.2}, "neighbours": {"Mg": "6 N at 2.20 Å [MgN₆ octahedron, angles 84 to 96°]", "C": "2 N at 1.22 Å (180° apart)", "N": "1 C at 1.22 Å and 3 Mg at 2.20 Å"}, "shortest_distances_of_other_pairs_Å": {"Mg–Mg": 3.26}, "lowest_mixture_of_other_formulas": [{"formula": "Mg4(CN2)N2", "space_group": "Pnma", "share_of_atoms": 0.562, "formation_energy_eV_per_atom": -0.77, "structure_is_from": "the Materials Project"}, {"formula": "N2", "space_group": "Pa-3", "share_of_atoms": 0.25, "formation_energy_eV_per_atom": -0.016, "structure_is_from": "the Materials Project"}, {"formula": "C", "share_of_atoms": 0.188}], "energy_above_that_mixture_meV_per_atom": -317}, "measured": ["Measured: formation enthalpy -61 kcal/mol (298 K).", "Measured: formation enthalpy -60.3 kcal/mol (298 K)."], "structure": {"cell": {"a": 3.264, "c": 14.125}, "sites": [["Mg", "3a", 0, 0, 0], ["C", "3b", 0, 0, 0.5], ["N", "6c", 0, 0, 0.4134]], "relaxed_in": "r²SCAN", "before_relaxation": {"source": "a calculated one from the Materials Project", "space_group": "R-3m", "cell": {"a": 3.26, "c": 14.147}, "sites": [["Mg", "3a", 0, 0, 0], ["C", "3b", 0, 0, 0.5], ["N", "6c", 0, 0, 0.4134]]}}, "notes_on_the_results": {"notes": ["Through its 6 N, Mg shares edges with 6 Mg. That count leaves out C.", "Learned potentials relaxed some other structures of this formula and put them higher, and DFT didn't calculate them, so one may still be lower. The nearest are in space groups Pnma and I-42d, and are estimated to lie about 30 and 95 meV per atom higher.", "The relaxed crystal is itself among the listed phases, one from the Materials Project, and the Materials Project or the COD lists a sample in its space group.", "No moments survive from a start with parallel spins.", "The band gap is indirect, from the zone-boundary point k = (0, 0, 1.5) to the zone-boundary point k = (0.5, 0, 0.5). The least direct gap lies at the zone-boundary point k = (0, 0, 1.5). Here k is in the reciprocal axes of the conventional cell."]}, "run_times": {"relaxation_and_ground_state": ["r²SCAN single point, 2 runs (4 atoms): 4 s (864 k-points) and 5 s (196 k-points, spin-polarised) on 4 vCPUs (Intel Xeon 6975P-C).", "r²SCAN relaxation (4 atoms, 196 k-points, 6 steps): 4 s on 4 vCPUs (Intel Xeon 6975P-C).", "r²SCAN single point with band energies, 3 runs (4 atoms, 196 k-points): from 3 s (bands at 150 k-points) to 6 s (bands at 12 k-points) on 4 vCPUs, summing to 13 s.", "Together these used 1.7 vCPU-minutes."]}}